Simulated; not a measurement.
{"formula": "Cs2NaRhBr6", "space_group": "P-3m1", "property": "refractive index and optical absorption", "method": {"name": "r²SCAN+rVV10 by independent particles, moved to HSE06's gap, without excitons, local fields, phonons or spin–orbit coupling", "program": "dft", "known_error": "In our tests on 54 crystals with direct gaps over 1.2 eV, it missed the refractive index measured below the gap by 3% on average, while Abbe numbers were about a quarter too high, and absorption near the edge was often only half the measured."}, "notes": ["If this gap lies between the filled and the empty d levels of Rh, excitations within that shell can absorb light far below it.", "The onsets share the error of HSE06's gap. In our tests on 13 compounds of Ru, Rh or Os without moments, to which it gave under 2.3 eV, HSE06's gap was always wider than the measured one, by 0.35 eV on average.", "The remaining notes are on the crystal's structure and ground state.", "In our tests on compounds of Rh, Ir, Pd, Pt or Au with oxygen or a halogen, the gap in r²SCAN+rVV10 was typically 30 to 50% narrower than HSE06's, which may itself be too wide."], "caution": "Some of these results are doubtful; see the notes after them.", "structure": {"cell": {"a": 7.46, "c": 6.652}, "sites": [["Cs", "2d", "1/3", "2/3", 0.2593], ["Na", "1a", 0, 0, 0], ["Rh", "1b", 0, 0, 0.5], ["Br", "6i", 0.1613, 0.8387, 0.7124]], "relaxed_in": "r²SCAN+rVV10", "starting_structure": "a calculated one, made by putting other elements into a structure from the Materials Project or the Crystallography Open Database and relaxing it with the learned potential PET-OMat"}, "values": {"refractive_index_at_long_wavelengths": 1.92, "electronic_permittivity": 3.67, "refractive_index_at_589_nm": 1.99, "refractive_index_at_589_nm_by_polarisation": {"across c": 2.01, "along c": 1.96}, "birefringence_at_long_wavelengths": 0.038, "birefringence_at_589_nm": 0.052, "abbe_number": 15, "onset_of_direct_absorption_at_1_per_μm_eV": 3.17, "onset_above_band_gap_eV": 0.22, "onset_of_direct_absorption_at_10_per_μm_eV": 3.85, "direct_absorption_at_589_nm_per_μm": 0, "efficiency_of_an_ideal_solar_cell_0.5_μm_thick_by_direct_absorption_percent": 3.0}, "ground_state": {"method": "r²SCAN+rVV10", "program": "dft", "energy_above_hull_meV_per_atom": 5, "magnetic_order": "none"}, "notes_on_the_results": {"notes": ["Every transition is moved up by 1.21 eV, which makes the least direct gap 2.99 eV, as in HSE06. The band gap in HSE06 is 2.95 eV, and without phonons nothing is absorbed between the two.", "The transition across r²SCAN+rVV10's least direct gap, at M, is forbidden or nearly so: its Kane energy 2|p|²/m is under 0.01 eV. The first transition at that point whose mean Kane energy is 1 eV or more lies 2.45 eV higher.", "The polarisations' onsets lie close together: their spread, from where one reaches 1 per μm to where all do, is 0.03 eV.", "Up to 10 eV, the mean ε₂, smoothed by 0.1 eV, has peaks of 5.0 at 4.4 eV, 5.2 at 6.1 eV and 3.5 at 9.0 eV.", "Sunlight (AM1.5G) offers 2.1 mA/cm² above the band gap of 2.95 eV, of which a film 500 nm thick on a mirror, with no reflection at its front, absorbs 1.2. With only the radiative loss of a perfect absorber with that gap, a film's efficiency would be 3.0%.", "Spin–orbit coupling, which is left out, narrows the band gap by 0.05 eV, and may move the onsets by as much."]}, "run_times": {"this_property": ["HSE06 single point with band energies (10 atoms, 36 k-points, bands at 3 k-points): 18 s on 16 vCPUs (Intel Xeon).", "r²SCAN+rVV10 single point with independent-particle optics (10 atoms, 80 k-points, 104 bands, k·p interpolation between the k-points): 55 s on 4 vCPUs (Intel Xeon).", "r²SCAN+rVV10 single point with independent-particle optics (10 atoms, 80 k-points, 1 k-point for the optics, 25 empty bands): 29 s on 4 vCPUs (Intel Xeon).", "Together these used 10 vCPU-minutes."]}}